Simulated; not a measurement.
{"formula": "La3Pt2Sn3", "space_group": "Cmcm", "property": "optical response and colour of a metal", "method": {"name": "r²SCAN", "program": "dft", "known_error": "In our tests on 21 metals, its reflectance near 633 nm missed the measured one by 4 percentage points in the median, but by 19 to 28 in copper, TiN and AuAl₂, and in an earlier test by 38 in VN."}, "notes": ["The spectrum is that of independent particles, without local fields or spin–orbit coupling. The free electrons' damping isn't calculated, but taken as 0.1 eV. The transitions between bands are smeared by 0.1 eV, and their lifetimes, which would smooth peaks and dips, are left out.", "A reflectance is a flat surface's at normal incidence, and the colour is that of its mirror reflection in daylight. They and ε are means over polarisations. The film is free-standing and has that mean ε, and the sunlight is AM1.5G. The sphere is far smaller than the wavelength, and a value for a range is a mean over photon energy.", "r²SCAN misplaces the f levels of La, so the transitions from or to them are unreliable.", "The lowest plasmon is taken as the first energy at which ε₁ rises through zero with an ε₂ under 2, or under 5 if that zero is sharp. The strongest peak of energy loss can lie far higher. Over 8 eV ε₁ often grazes zero, so the plasmon can be many eV wide, and another zero could have counted. Its energy hasn't been tested against measurement."], "structure": {"cell": {"a": 4.697, "b": 11.313, "c": 15.823}, "sites": [["La", "4c", 0, 0.134, 0.25], ["La", "8f", 0, 0.4117, 0.1088], ["Pt", "8f", 0, 0.3073, 0.6068], ["Sn", "4c", 0, 0.8358, 0.25], ["Sn", "8f", 0, 0.1283, 0.0338]], "relaxed_in": "r²SCAN", "starting_structure": "a guess, made by putting other elements into a known structure and scaling its cell"}, "values": {"unscreened_plasma_energy_of_free_electrons_eV": 2.44, "least_unscreened_plasma_energy_over_polarisations_eV": 1.78, "polarisation_of_plasmon_and_onset": "along a", "lowest_plasmon_eV": 12.65, "interband_onset_eV": null, "reflectance_percent": {"450 nm": 46, "550 nm": 48, "633 nm": 49, "650 nm": 49}, "permittivity_at_633_nm": {"ε1": 4.9, "ε2": 19}, "interband_ε2": {"0.5 eV": 27, "0.75 eV": 34, "1 eV": 23, "1.25 eV": 21, "1.5 eV": 19, "2 eV": 18, "3 eV": 13, "5 eV": 9.4}, "colour_CIELAB": {"L*": 75, "a*": 0, "b*": 3, "C*": 3}, "sunlight_absorbed_by_an_opaque_piece_percent": 50, "daylight_through_a_10_nm_film_percent": 27, "width_of_hyperbolic_range_eV": 0.0, "absorption_of_a_small_sphere_in_water_um2_per_um3": {"400 to 700 nm": 15, "700 to 1350 nm": 5.4}, "mean_interband_ε2_from_800_to_2500_nm": 26}, "ground_state": {"method": "r²SCAN", "program": "dft", "energy_above_hull_meV_per_atom": 13, "magnetic_order": "none"}, "notes_on_the_results": {"notes": ["The free electrons' plasma energy is 2.44 eV (2.9 along a, 2.5 along b and 1.8 along c). The plasmon is given for light polarised along a, where the crystal conducts best. That polarisation's ε₁ first rises through zero at 0.62 eV, but with an ε₂ of 28 that is too damped to count as a plasmon. The lowest zero that is sharp, or has little loss, is the plasmon at 12.65 eV.", "Up to 8 eV, the mean ε₂ of the transitions between bands has a local peak of 35 at 0.7 eV. For light polarised along a, the ε₂ of the transitions between bands is already over 1 at 0.3 eV, the lowest energy that is looked at, so no onset is given. A clear window, in which it stays under 1 just above the plasmon, is looked for only where the plasmon lies under 5 eV.", "At 633 nm, depending on the polarisation, it reflects 46% along a, 54% along b and 48% along c, a contrast of 8 points.", "The absorption of a small sphere of it in water has no strong, clear peak between 0.5 and 5 eV, but rises to 53 μm² per μm³ by 5 eV. The sphere's plasmon needs ε₁ near −3.5 and a small ε₂.", "From 4.21 eV to 4.77 eV, ε₁ is negative for one polarisation and positive for another, and that is the widest of several such stretches. But to count as hyperbolic it has to be larger in size than ε₂ in both, and no such range is 0.05 eV wide. Within that stretch it comes nearest at 4.51 eV, where ε is 0.01 + 12i along a, 0.85 + 9.2i along b and −0.91 + 10i along c."]}, "run_times": {"this_property": ["r²SCAN single point with independent-particle optics (16 atoms, 160 k-points, 40-point k-mesh for the optics, 320 bands, k·p interpolation between the k-points): 2.8 min on 16 vCPUs (Intel Xeon)."]}}